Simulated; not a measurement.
{"formula": "Ti8C4N", "space_group": "R-3m", "property": "relaxed structure and formation energy", "method": {"name": "r²SCAN", "program": "dft", "known_error": "On alloys and other crystals with few anions or none in our tests, it missed measured formation enthalpies by 0.05 eV per atom and volumes by 1.5% on average. Its competing phases and elements may have used one too. Put on one zero, their energies agreed within 0.13 meV per atom in nine of ten, but about one magnetic run in fifty ended in another state."}, "notes": ["A learned potential took the relaxation's first steps, and DFT finished it. No distortion of lower symmetry was looked for, except any that an order of spins or orbitals brings, so the crystal may be unstable against one.", "The hull is built from a list of measured and predicted phases of these elements, in the same method. Most of those were relaxed by a learned potential and then loosely by DFT, which in a few left the potential's cell as it was.", "In our tests the cohesive energies of 22 transition metals missed by 0.4 eV per atom on average, and a compound carries its elements' errors in proportion.", "The states at the Fermi level are averaged over about 0.1 eV.", "A label such as Ti1 counts that element's sites, in the structure's order.", "The formation energy is relative to ω-Ti (lower in r²SCAN than its usual form), graphite and N₂ molecules.", "Our list of phases has no other structure of this formula, so none was compared."], "structure": {"cell": {"a": 6.104, "c": 14.693}, "sites": [["Ti", "6c", 0, 0, 0.2553], ["Ti", "18h", 0.1616, 0.8384, 0.5872], ["C", "3a", 0, 0, 0], ["C", "9e", 0.5, 0, 0], ["N", "3b", 0, 0, 0.5]], "relaxed_in": "r²SCAN", "before_relaxation": {"source": "a calculated one, made by putting other elements into a structure from the Materials Project or the Crystallography Open Database and relaxing it with the learned potential PET-OMat", "space_group": "R-3m", "cell": {"a": 6.119, "c": 14.73}, "sites": [["Ti", "6c", 0, 0, 0.2541], ["Ti", "18h", 0.1616, 0.8384, 0.5872], ["C", "3a", 0, 0, 0], ["C", "9e", 0.5, 0, 0], ["N", "3b", 0, 0, 0.5]]}}, "values": {"formation_energy_eV_per_atom": -1.017, "energy_above_hull_meV_per_atom": 15, "cohesive_energy_eV_per_atom": 6.61, "band_gap_eV": 0.0, "states_at_fermi_level_per_eV_per_atom": 0.39, "unenhanced_sommerfeld_coefficient_mJ_per_K2_per_mol_of_atoms": 0.93, "density_g_per_cm3": 4.68, "volume_Å3_per_atom": 12.16, "magnetic_order": "none", "dimensions_of_bonding": 3, "is_polar": false, "nearest_neighbours_Å": {"Ti–C": 2.09, "Ti–N": 2.14}, "neighbours": {"Ti1": "3 C at 2.10 Å and 12 Ti (3 at 2.88, 6 at 3.05 and 3 at 3.16 Å)", "Ti2": "3 C (2 at 2.09 and 1 at 2.16 Å), 1 N at 2.14 Å and 12 Ti at 2.88 to 3.16 Å", "C1": "6 Ti at 2.16 Å", "C2": "6 Ti (4 at 2.09 and 2 at 2.10 Å)", "N": "6 Ti at 2.14 Å"}, "lowest_mixture_of_other_formulas": [{"formula": "Ti3C2", "space_group": "Fddd", "share_of_atoms": 0.641, "formation_energy_eV_per_atom": -0.903, "structure_is_from": "Alexandria"}, {"formula": "Ti6CN2", "space_group": "P4_2/mnm", "share_of_atoms": 0.231, "formation_energy_eV_per_atom": -1.229, "structure_is_from": "Alexandria"}, {"formula": "Ti3CN", "space_group": "C2/m", "share_of_atoms": 0.128, "formation_energy_eV_per_atom": -1.323, "structure_is_from": "our own calculations"}], "energy_above_that_mixture_meV_per_atom": 15}, "notes_on_the_results": {"notes": ["No lower state came from starting with parallel or opposed spins."]}, "run_times": {"relaxation_and_ground_state": ["r²SCAN single point, 7 runs (13 atoms): from 11 s (6×6×6 k-mesh, light settings) to 32 s (6×6×6 k-mesh, spin-polarised, light settings) on 4 vCPUs (AMD EPYC), summing to 2.1 min.", "r²SCAN single point, 4 runs (26 atoms, 108 k-points, spin-polarised, light settings): 10 to 21 s each on 16 vCPUs (AMD EPYC), summing to 60 s.", "r²SCAN relaxation (13 atoms, 6×6×6 k-mesh, 5 steps): 10 s on 16 vCPUs (AMD EPYC).", "r²SCAN single point with band energies (13 atoms, 7×7×7 k-mesh, bands at 162 k-points): 10 s on 16 vCPUs (AMD EPYC).", "Together these used 30 vCPU-minutes."]}}